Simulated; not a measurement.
{"formula": "C12H10MgO5S", "space_group": "C2/c", "property": "point defect", "of": {"defect": "N on O's site", "site": ["O", "8f", 0.0213, 0.2396, 0.9747]}, "method": {"name": "DD-RSH-CAM supercell at one k-point, with the atoms held where r²SCAN+rVV10 left them after a search in PBEsol, and corrected for its size", "program": "VASP 6.6.1, with our DFT code for the band gap and the permittivities, and pydefect 0.10.1 for the correction", "known_error": "Four deep acceptors' levels were 0.4 to 1.2 eV deeper than measured."}, "notes": ["Only the nearest neighbours are listed, so longer bonds may be left out.", "In our tests on nine oxides of Zn, Cd or main-group metals, DD-RSH-CAM's gap was always wider than the measured one, by 0.7 eV on average. So this gap may be too wide, and levels may lie nearer one edge or both than is given.", "The remaining notes are on the crystal's structure and ground state.", "The gap in r²SCAN+rVV10 is typically 20 to 30% too narrow, by our tests."], "caution": "Some of these results are doubtful; see the notes after them.", "structure": {"cell": {"a": 12.557, "b": 18.567, "c": 5.943, "beta": 113.77}, "sites": [["Mg", "4e", 0, 0.0246, 0.25], ["H", "8f", 0.0173, 0.1642, 0.1398], ["H", "8f", 0.0685, 0.3651, 0.4327], ["H", "8f", 0.1364, 0.1075, 0.7157], ["H", "8f", 0.1946, 0.3123, 0.1996], ["H", "8f", 0.2361, 0.4464, 0.5176], ["C", "8f", 0.1206, 0.335, 0.8118], ["C", "8f", 0.1325, 0.3721, 0.6192], ["C", "8f", 0.1893, 0.0739, 0.0919], ["C", "8f", 0.2024, 0.1124, 0.9011], ["C", "8f", 0.2033, 0.3427, 0.0522], ["C", "8f", 0.2264, 0.4174, 0.6665], ["O", "4e", 0, 0.1319, 0.25], ["O", "8f", 0.0213, 0.2396, 0.9747], ["O", "8f", 0.0985, 0.0308, 0.0469], ["S", "4e", 0, 0.721, 0.25]], "relaxed_in": "r²SCAN+rVV10", "starting_structure": "a measured one from the Crystallography Open Database"}, "values": {"host_band_gap_eV": 6.03, "stable_charges": [0, -1], "transition_levels": [{"charges": "0/-1", "above_valence_band_eV": 2.88, "below_conduction_band_eV": 3.15}]}, "ground_state": {"method": "r²SCAN+rVV10", "program": "our DFT code", "energy_above_hull_meV_per_atom": 212, "magnetic_order": "none"}, "notes_on_the_results": {"notes": ["Charges from +1 to −1 were calculated, in a supercell of 116 atoms whose images lie 11.4 Å apart. There, at one mean-value k-point, away from Γ, VASP relaxed eleven defect structures with PBEsol, and then, with r²SCAN+rVV10, the best at each charge that the defect held. A relaxation stops, often at its first step in the second functional, once it is predicted to gain under 4 meV more in the first or 8 meV in the second, and that gain is counted. One that runs out of steps may have up to 50 meV left. The size correction (after Kumagai and Oba) uses a static permittivity of 3.4 to 4.6 by axis. Of three sites it is on the one that is lowest at a charge of −1, by 0.13 and 0.30 eV in PBEsol. Its other charges were started only there, and on another site its levels may differ.", "VASP then ran DD-RSH-CAM on three of the defect's structures and on the perfect cell, with the atoms held. Those are the states that were stable in r²SCAN or might become so, and the hybrid hasn't tested any other charge. The valence-band top is the perfect cell's highest level, moved by r²SCAN's step from its k-point to the true top, and the gap of 6.0 eV is DD-RSH-CAM's by our DFT code. DD-RSH-CAM's share of exact exchange falls from 100% at short range to 37% at long range, which is the inverse of the crystal's electronic permittivity, and is half way between at 0.4 Å.", "As the Fermi level rises through the gap, the defect's charge goes from 0 to −1. (0/−1) lies 2.88 eV above the valence-band top and 3.15 eV below the conduction-band bottom. No positive state was found to be stable in the gap.", "Counting from the valence-band top, the study from r²SCAN+rVV10's energies, in HSE06's gap of 4.2 eV, has (0/−1) at 1.62 eV. That puts (0/−1) 2.56 eV below HSE06's conduction-band bottom.", "At a charge of −1, it has 1 H at 1.39 Å and 1 S at 1.45 Å, where O had 1 S at 1.45 Å and 1 H at 1.72 Å. At a charge of 0, with one unpaired electron and 76% of the atoms' spin on one N, it has 1 S at 1.52 Å and 1 H at 1.68 Å, where O had 1 S at 1.45 Å and 1 H at 1.72 Å.", "At a charge of −1, DD-RSH-CAM leaves a force of 2.2 eV/Å, net of any in the perfect cell, on an atom, so that state might gain up to some tenths of an eV by relaxing.", "At a charge of +1 at least one starting structure didn't settle, or rearranged the whole cell, and is left out."]}, "run_times": {"this_property": ["Our DFT code, r²SCAN DFPT permittivity and Born charges with their ground state (58 atoms, 16 k-points, further k-points of its own for the field's response): 34 s on 16 vCPUs (Intel Xeon).", "Our DFT code, RPA@r²SCAN dielectric matrix at one q-point with its ground state (58 atoms, 2 k-points, 2,645 empty bands, 100 eV screening cutoff): 2.7 min on 16 vCPUs (AMD EPYC).", "Our DFT code, DD-RSH-CAM single point (58 atoms, 10 k-points): 1.9 min on 16 vCPUs (AMD EPYC).", "Our DFT code, DD-RSH-CAM's screened stand-in single point with band energies (58 atoms, 10 k-points, bands at 6 k-points): 8.7 min on 16 vCPUs (Intel Xeon).", "Our DFT code, r²SCAN single point, 2 runs (58 atoms): 7 s (16 k-points) and 17 s (72 k-points) on 16 vCPUs (AMD EPYC).", "Our DFT code, r²SCAN single point with band energies, 3 runs (58 atoms, 16 k-points): from 14 s (bands at 25 k-points) to 50 s (bands at 64 k-points) on 16 vCPUs, summing to 91 s.", "Our DFT code, HSE06 single point with band energies (58 atoms, 10 k-points, bands at 6 k-points): 4.1 min on 16 vCPUs (AMD EPYC).", "Our DFT code, r²SCAN single point with band energies (58 atoms, 45 k-points, bands at 4 k-points): 13 s on 16 vCPUs (AMD EPYC).", "Our DFT code, r²SCAN DFPT Γ-point phonons, permittivity and Born charges with their ground state (58 atoms, 16 k-points, further k-points of its own for the field's response): 2.2 min on 16 vCPUs (AMD EPYC).", "pydefect, finite-size charge corrections, 12 runs: 2 to 3 s each on 4 vCPUs, summing to 30 s.", "Its runs, timed or not, include those on the perfect crystal, and the semilocal search for the defect's structures."]}}